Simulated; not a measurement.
{"formula": "Cu4O(AsO4)2", "space_group": "P-1", "property": "effective masses", "method": {"name": "r²SCAN without spin–orbit coupling or phonons, as the bare bands' conductivity masses, averaged over each edge's carriers at 300 K", "program": "The DFT code and BoltzTraP2 26.3.1", "known_error": "We have no test on magnets or on bands as narrow as its electrons' and holes', whose masses depend strongly on the functional, and whose real carriers often hop as small polarons."}, "notes": ["A carrier's mass is the harmonic mean over directions.", "The distance to the next band is the least at one k-point, among the states within 0.1 eV of the edge.", "The moments are held in their order, which a real crystal may have lost at 300 K. Another order, even of nearly the same energy, can halve or double a heavy mass.", "Values are capped at 50 mₑ. A heavier mass is only rough, and the interpolation's noise can make it far too light.", "The remaining notes are on the crystal's structure and ground state.", "r²SCAN can choose the wrong magnetic order, or give one to a crystal that really has none."], "caution": "Some of these results are doubtful; see the notes after them.", "structure": {"cell": {"a": 6.386, "b": 7.708, "c": 8.275, "alpha": 99.44, "beta": 112.18, "gamma": 97.86}, "sites": [["Cu", "2i", 0.0946, 0.3534, 0.2328], ["Cu", "2i", 0.1441, 0.8795, 0.5856], ["Cu", "2i", 0.3468, 0.8323, 0.0516], ["Cu", "2i", 0.3797, 0.614, 0.7565], ["As", "2i", 0.1307, 0.2354, 0.8506], ["As", "2i", 0.4993, 0.7109, 0.4144], ["O", "2i", 0.0057, 0.9282, 0.345], ["O", "2i", 0.0332, 0.7671, 0.0287], ["O", "2i", 0.1689, 0.4419, 0.8133], ["O", "2i", 0.1971, 0.7803, 0.792], ["O", "2i", 0.2286, 0.3072, 0.4696], ["O", "2i", 0.3422, 0.7217, 0.5401], ["O", "2i", 0.3753, 0.1816, 0.9874], ["O", "2i", 0.3764, 0.5089, 0.2523], ["O", "2i", 0.5014, 0.1196, 0.6903]], "relaxed_in": "r²SCAN", "starting_structure": "a measured one from the Crystallography Open Database"}, "values": {"electron_mass_mₑ": 6.1, "electron_masses_by_direction_mₑ": {"at 7° from c": 4.2, "at 10° from b": 5.1, "at 9° from the normal to the bc plane": 18}, "electron_density_of_states_mass_mₑ": 4.9, "effective_density_of_conduction_states_at_300_K_per_cm3": 2.8e+20, "distance_to_the_next_conduction_band_of_its_spin_eV": 0.04, "hole_mass_mₑ": 15, "hole_masses_by_direction_mₑ": {"at 9° from [101]": 7.9, "at 15° from [11−1]": 18, "at 24° from the normal to the ac plane": "over 50"}, "hole_density_of_states_mass_mₑ": 13, "effective_density_of_valence_states_at_300_K_per_cm3": 1.2e+21, "distance_to_the_next_valence_band_of_its_spin_eV": 0.0}, "ground_state": {"method": "r²SCAN", "program": "dft", "energy_above_hull_meV_per_atom": 14, "magnetic_order": "antiferromagnetic"}, "notes_on_the_results": {"notes": ["Holes: 7.93 mₑ at 9° from [101], 18.3 at 15° from [11−1] and 51 at 24° from the normal to the ac plane, with a harmonic mean of 15.0. Their density-of-states mass, with all bands and valleys, is 12.9 mₑ. At the edge's own wavevector, the next band of its spin lies 0.01 eV lower. Among the states within 0.1 eV of the edge, that vertical distance falls to zero.", "The gap of these bands, 1.24 eV, is well under HSE06's, 3.70, but HSE06 can overstate the gaps of such compounds, so either may be the nearer.", "The magnetic cell is twice as large as the crystal's primitive cell. That folds the bands, so the next band can be the same one, brought from another wavevector.", "The remaining notes are on the crystal's structure and ground state.", "Without a U, the gap in r²SCAN of a compound with moments on an open d shell can be several times too narrow."]}, "run_times": {"this_property": ["r²SCAN single point with band energies, 10 runs (60 atoms, 64 k-points, spin-polarised): from 1.8 min (bands at 7 k-points) to 5.7 min (bands at 145 k-points) on 16 vCPUs (AMD EPYC), summing to 43 min.", "BoltzTraP2, band interpolation and Boltzmann transport (60 atoms, 40 bands, 300 irreducible k-points): 11 s on 4 vCPUs (AMD EPYC).", "Together these used 11 vCPU-hours."]}}